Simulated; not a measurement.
{"material": "amorphous SiO₂/largely crystalline HfO₂ with an oxide layer of 50% La and 50% Lu, at 3.6×10¹⁴ cations/cm²", "family": "thinner and thicker dipole layers between amorphous silica and largely crystalline hafnia", "design": {"dopant": "Lu", "codopant": "La", "share": 50, "cations": 4}, "added_cations_1e14_per_cm2": {"La": 1.81, "Lu": 1.81}, "method": "Learned potentials made this structure. NEP89 quenched the two films, and PET-MAD relaxed them, and then, with every mass set to 25 u, melted the middle of the stack at 5000 K, held it at 3200 K for 4.5 ps, cooled it to 1400 K in 9 ps and then to 100 K, and relaxed it. r²SCAN at 500 eV (PAW, Γ point, dipole correction) then relaxed it for up to 12 steps, towards 0.12 eV/Å. Atoms tagged 0 stayed where the potentials put them, and those tagged 2 moved as one body. The undoped stacks' and crystalline oxides' values were calculated beforehand in the DFT code, with the same PAW files. A threshold shift is the vacuum step of a blank, which is the same stack with a layer of HfO₂, less this stack's. The blank's layer has as many cations as this one. What HSE06 adds to the blank is taken from a blank with eight. No cell was tested for whether bonds still join the silica to the hafnia.", "check_against_measurements": "At this dose the method failed its check. With La, Al and Y, mean shifts from the blank were 0.165 V off, where predicting no shift gives 0.166, though the three came out in the measured order. From the stack with no layer, which wasn't the check's zero, they were 0.05 V off. The measured values were interpolated or scaled from other doses, and the other elements and quantities are unchecked at this one. Measured with La alone, in other stacks: −55 mV for each 10¹⁴/cm² (Suarez-Segovia et al., IEEE Electron Device Letters), and −0.35 V from a cap of unknown dose (Sato et al., VLSI Symposium 2008). No measured shift was compared for Lu.", "limits": "There is no silicon channel, gate metal or fixed charge, and the layer was put at the interface by hand. The potentials have no explicit long-range electrostatics. PET-MAD's energies favour large dipoles more than r²SCAN's do, so it probably exaggerates differences between layers. The slab's free faces can set its gap. The melt's height is fixed by an assumed volume for each oxide, which the added thickness mostly repeats.", "note": "This is one small glass. Its step scatters from glass to glass by 0.6 to 1.2 V, depending on the layer, so only the mean of many is a prediction. A state's shares are as the DFT code divides it among the atoms, and another division would give other shares.", "zero_of_the_shifts": "The blank only adds HfO₂ to HfO₂, which should shift nothing, yet its vacuum step lies 0.21 ± 0.05 V from that of the stack with no layer, for an unknown cause. So the zero of these shifts is unsure by about that much, and those from the blank were mostly more negative than the measured ones.", "threshold_shift_of_all_cells_V": {"mean": -0.319, "standard_error": 0.07, "cells": 128, "mean_from_the_stack_with_no_layer": -0.106}, "r2SCAN": {"vacuum_step_hafnia_less_silica_eV": -0.253, "slab_gap_eV": 3.473, "highest_filled_state_shares": {"Si": 0.0, "O": 0.96, "Hf": 0.04, "La": 0.0, "Lu": 0.0}, "lowest_empty_state_shares": {"Si": 0.01, "O": 0.36, "Hf": 0.39, "La": 0.24, "Lu": 0.0}, "threshold_shift_V": -1.72, "largest_force_left_eV_per_angstrom": 0.088, "dopants": {"La": {"effective_coordination_number": 5.66, "oxygen_bond_angstrom": 2.442, "share_of_its_oxygens_on_Si": 0.33, "share_of_its_oxygens_on_Hf": 0.83}, "Lu": {"effective_coordination_number": 5.57, "oxygen_bond_angstrom": 2.216, "share_of_its_oxygens_on_Si": 0.9, "share_of_its_oxygens_on_Hf": 0.3}}, "Si_O_Si_bridges": 38, "oxygens_on_one_Si": 20, "O_O_bonds": 0}, "structure_from_the_learned_potentials": {"cell_angstrom": [10.5, 10.5, 28.0], "elements": "Si O O O O O Si Si Si O O Si O O O O Si O Si O O Si Si O O O Si O O Si O O Si Si O Si O Si O O Si Si Si O O O O O Si O O O O O O O O O Si O O O Si O Si O Si O O O Si O Hf Hf Hf O O O O O O O O O O O O Hf Hf Hf O O Hf Hf Hf O Hf Hf O Hf Hf O O O O O Hf O O O Hf Hf O Hf O O O Hf O Hf O O O O O O O O Hf O O O O O O Hf Hf Hf O Hf O O O O La Lu La O O Lu O O O O", "tags": "1110001011101001010110000001010001111000110010010101001010110110100101012222112221122111111211222121212111221111211122122111122222122121222111221111111111", "positions_angstrom": [[1.124, 7.695, 12.055], [8.95, 5.334, 9.892], [3.032, 2.299, 10.6], [1.648, 9.165, 5.663], [3.771, 7.743, 5.286], [7.476, 1.032, 5.926], [3.384, 3.91, 16.593], [8.667, 5.42, 8.34], [6.128, 2.498, 15.975], [9.098, 8.222, 14.019], [5.403, 5.88, 16.613], [5.131, 8.196, 6.073], [1.534, 0.529, 12.036], [7.151, 5.95, 8.22], [3.136, 3.356, 7.229], [8.155, 5.596, 14.768], [9.757, 3.975, 6.317], [0.929, 6.681, 16.25], [4.71, 3.02, 7.201], [5.156, 3.42, 11.365], [1.936, 4.579, 9.279], [0.182, 9.459, 6.28], [2.316, 7.725, 5.982], [6.136, 0.165, 7.949], [9.752, 8.157, 5.942], [8.655, 4.036, 7.506], [6.038, 0.501, 6.389], [3.535, 1.388, 13.075], [9.465, 2.635, 5.512], [2.19, 5.791, 10.351], [4.958, 1.707, 6.263], [1.26, 6.576, 5.563], [10.224, 6.617, 6.127], [2.42, 1.958, 12.065], [1.46, 3.09, 12.656], [4.638, 2.365, 10.258], [0.902, 6.803, 13.404], [5.891, 5.716, 7.231], [1.317, 1.88, 8.53], [0.708, 3.971, 7.034], [6.112, 10.276, 9.63], [7.534, 8.401, 13.618], [0.189, 0.71, 8.689], [9.818, 6.382, 7.699], [9.373, 0.63, 12.51], [0.458, 9.828, 7.855], [9.933, 0.17, 5.564], [7.494, 0.005, 10.583], [9.016, 1.282, 6.28], [2.741, 5.333, 11.795], [6.062, 6.858, 6.057], [10.325, 0.382, 10.169], [9.345, 1.273, 7.901], [4.539, 5.926, 8.122], [5.11, 0.831, 10.367], [2.402, 7.455, 7.592], [0.018, 8.864, 11.846], [9.585, 5.311, 5.389], [0.062, 10.453, 11.675], [3.262, 7.055, 9.922], [4.741, 8.423, 7.643], [7.301, 4.852, 12.125], [7.728, 0.548, 12.135], [5.104, 2.772, 8.745], [5.681, 4.839, 11.908], [5.697, 9.625, 5.566], [1.774, 3.389, 8.1], [0.912, 6.737, 10.743], [5.662, 4.224, 6.631], [3.113, 4.422, 15.053], [3.788, 7.325, 8.399], [5.636, 8.784, 10.089], [4.39, 4.451, 22.275], [7.891, 9.704, 22.293], [6.14, 1.787, 21.178], [7.89, 0.672, 20.9], [2.562, 8.458, 12.245], [3.088, 5.14, 17.639], [6.142, 8.41, 22.662], [4.392, 3.198, 20.69], [7.894, 8.453, 20.707], [1.144, 9.382, 17.258], [9.534, 1.824, 19.105], [6.138, 5.599, 22.707], [6.137, 0.353, 22.714], [1.18, 10.32, 14.753], [7.529, 2.354, 16.828], [1.853, 4.815, 13.605], [7.731, 1.042, 18.327], [2.902, 10.097, 13.669], [7.288, 9.991, 13.335], [4.39, 0.671, 20.893], [1.035, 6.255, 18.119], [8.078, 8.108, 18.351], [4.39, 9.706, 22.29], [0.89, 0.672, 20.893], [0.89, 4.453, 22.28], [0.667, 9.772, 19.09], [4.393, 8.451, 20.706], [5.444, 9.579, 15.668], [7.889, 4.451, 22.278], [0.035, 4.651, 14.384], [2.64, 0.356, 22.711], [6.443, 3.642, 14.823], [6.131, 1.471, 19.127], [6.314, 7.181, 18.946], [2.642, 7.041, 21.187], [9.637, 3.159, 22.653], [4.799, 3.096, 16.718], [2.274, 2.722, 16.886], [1.987, 0.622, 16.555], [0.589, 2.676, 18.256], [9.643, 8.412, 22.663], [6.189, 5.718, 14.904], [9.88, 7.234, 19.023], [1.866, 0.931, 18.684], [7.891, 5.927, 20.895], [9.64, 1.79, 21.182], [6.994, 7.653, 12.321], [9.642, 7.042, 21.188], [2.642, 5.6, 22.708], [5.497, 5.969, 10.747], [5.949, 1.002, 15.411], [3.589, 0.021, 15.579], [4.601, 9.025, 13.736], [2.642, 3.16, 22.645], [0.886, 3.199, 20.696], [9.642, 0.355, 22.714], [2.64, 1.788, 21.176], [7.89, 3.2, 20.693], [7.203, 9.768, 17.207], [9.64, 5.6, 22.708], [0.892, 5.924, 20.894], [2.599, 7.201, 19.032], [0.891, 8.45, 20.706], [9.902, 6.555, 15.008], [0.89, 9.706, 22.289], [6.141, 7.042, 21.186], [6.139, 3.158, 22.647], [4.483, 6.872, 18.095], [4.526, 8.48, 17.035], [0.156, 4.525, 18.043], [4.392, 5.924, 20.889], [2.64, 8.412, 22.66], [8.525, 3.464, 13.615], [7.483, 6.536, 10.65], [9.563, 9.906, 15.828], [9.257, 9.848, 18.598], [8.922, 7.671, 16.6], [4.684, 7.772, 11.82], [6.613, 7.932, 14.892], [7.249, 2.002, 12.47], [5.03, 5.63, 13.208], [0.044, 1.433, 16.678]]}, "structure_after_r2SCAN": {"cell_angstrom": [10.5, 10.5, 28.0], "elements": "Si O O O O O Si Si Si O O Si O O O O Si O Si O O Si Si O O O Si O O Si O O Si Si O Si O Si O O Si Si Si O O O O O Si O O O O O O O O O Si O O O Si O Si O Si O O O Si O Hf Hf Hf O O O O O O O O O O O O Hf Hf Hf O O Hf Hf Hf O Hf Hf O Hf Hf O O O O O Hf O O O Hf Hf O Hf O O O Hf O Hf O O O O O O O O Hf O O O O O O Hf Hf Hf O Hf O O O O La Lu La O O Lu O O O O", "tags": "1110001011101001010110000001010001111000110010010101001010110110100101012222112221122111111211222121212111221111211122122111122222122121222111221111111111", "positions_angstrom": [[0.998, 7.641, 11.994], [8.935, 5.346, 9.89], [3.012, 2.218, 10.515], [1.648, 9.165, 5.663], [3.771, 7.743, 5.286], [7.476, 1.032, 5.926], [3.178, 3.767, 16.504], [8.667, 5.42, 8.34], [5.903, 2.386, 15.881], [8.939, 8.019, 13.861], [5.114, 5.741, 16.496], [5.131, 8.196, 6.073], [1.492, 0.471, 11.944], [7.151, 5.95, 8.22], [3.136, 3.356, 7.229], [7.999, 5.386, 14.882], [9.757, 3.975, 6.317], [0.786, 6.44, 16.088], [4.71, 3.02, 7.201], [5.087, 3.335, 11.38], [1.923, 4.571, 9.262], [0.182, 9.459, 6.28], [2.316, 7.725, 5.982], [6.136, 0.165, 7.949], [9.752, 8.157, 5.942], [8.655, 4.036, 7.506], [6.038, 0.501, 6.389], [3.49, 1.322, 13.003], [9.465, 2.635, 5.512], [2.141, 5.792, 10.316], [4.958, 1.707, 6.263], [1.26, 6.576, 5.563], [10.224, 6.617, 6.127], [2.392, 1.892, 11.982], [1.428, 3.032, 12.535], [4.623, 2.304, 10.234], [0.724, 6.708, 13.294], [5.891, 5.716, 7.231], [1.317, 1.88, 8.53], [0.708, 3.971, 7.034], [6.071, 10.188, 9.612], [7.376, 8.3, 13.558], [0.189, 0.71, 8.689], [9.818, 6.382, 7.699], [9.308, 0.579, 12.504], [0.458, 9.828, 7.855], [9.933, 0.17, 5.564], [7.45, -0.14, 10.579], [9.016, 1.282, 6.28], [2.672, 5.349, 11.766], [6.062, 6.858, 6.057], [10.248, 0.41, 10.152], [9.345, 1.273, 7.901], [4.539, 5.926, 8.122], [5.093, 0.772, 10.326], [2.402, 7.455, 7.592], [-0.078, 8.834, 11.762], [9.585, 5.311, 5.389], [-0.002, 10.427, 11.643], [3.223, 7.05, 9.904], [4.741, 8.423, 7.643], [7.216, 4.806, 12.134], [7.665, 0.444, 12.113], [5.104, 2.772, 8.745], [5.604, 4.766, 11.877], [5.697, 9.625, 5.566], [1.774, 3.389, 8.1], [0.847, 6.724, 10.647], [5.662, 4.224, 6.631], [2.928, 4.318, 14.975], [3.788, 7.325, 8.399], [5.548, 8.702, 10.026], [4.174, 4.179, 22.068], [7.675, 9.432, 22.086], [5.924, 1.515, 20.971], [7.674, 0.4, 20.694], [2.438, 8.373, 12.221], [2.839, 4.959, 17.579], [5.926, 8.137, 22.455], [4.176, 2.926, 20.483], [7.678, 8.181, 20.501], [0.92, 9.206, 17.015], [9.323, 1.638, 18.912], [5.922, 5.326, 22.501], [5.921, 0.08, 22.507], [1.05, 10.242, 14.562], [7.332, 2.246, 16.689], [1.706, 4.744, 13.515], [7.542, 0.876, 18.155], [2.827, 10.028, 13.574], [7.253, 9.917, 13.357], [4.174, 0.399, 20.686], [0.848, 6.012, 17.952], [7.9, 7.93, 18.195], [4.174, 9.433, 22.083], [0.674, 0.4, 20.687], [0.674, 4.18, 22.074], [0.508, 9.492, 18.886], [4.177, 8.178, 20.5], [5.304, 9.454, 15.604], [7.673, 4.179, 22.072], [-0.145, 4.517, 14.182], [2.424, 0.083, 22.504], [6.172, 3.53, 14.72], [5.903, 1.212, 18.909], [6.129, 6.985, 18.764], [2.426, 6.769, 20.98], [9.421, 2.887, 22.447], [4.597, 2.978, 16.66], [2.079, 2.56, 16.748], [1.796, 0.472, 16.397], [0.396, 2.482, 18.129], [9.427, 8.139, 22.457], [6.027, 5.597, 14.864], [9.674, 7.011, 18.827], [1.667, 0.697, 18.512], [7.675, 5.654, 20.688], [9.424, 1.518, 20.975], [6.811, 7.637, 12.238], [9.426, 6.77, 20.982], [2.426, 5.328, 22.501], [5.412, 5.85, 10.68], [5.734, 0.89, 15.317], [3.434, -0.133, 15.491], [4.525, 8.948, 13.627], [2.426, 2.887, 22.439], [0.67, 2.927, 20.489], [9.426, 0.082, 22.508], [2.424, 1.516, 20.97], [7.674, 2.927, 20.486], [7.04, 9.612, 17.038], [9.424, 5.327, 22.501], [0.676, 5.652, 20.687], [2.343, 7.089, 18.851], [0.675, 8.178, 20.5], [9.719, 6.398, 14.9], [0.674, 9.434, 22.082], [5.925, 6.77, 20.98], [5.923, 2.885, 22.44], [4.265, 6.755, 17.998], [4.348, 8.359, 16.945], [-0.078, 4.309, 17.886], [4.176, 5.652, 20.683], [2.424, 8.14, 22.454], [8.36, 3.307, 13.68], [7.381, 6.494, 10.607], [9.402, 9.764, 15.671], [9.096, 9.65, 18.456], [8.794, 7.55, 16.444], [4.548, 7.636, 11.803], [6.474, 7.796, 14.824], [7.142, 1.889, 12.382], [4.922, 5.601, 13.135], [-0.155, 1.272, 16.502]]}, "run_times": ["melt and quench of 2 cells with the learned potential PET-MAD, 64 runs (154 atoms): 2,233 to 4,545 s each on 4 vCPUs (AMD EPYC, Intel Xeon).", "r²SCAN relaxation, 128 runs (154 atoms): 103 to 852 s each on 16 vCPUs (AMD EPYC, Intel Xeon).", "HSE06 single point, 4 runs (154 atoms): 422 to 694 s each on 16 vCPUs (AMD EPYC)."]}